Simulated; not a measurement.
{"material": "amorphous SiO₂/largely crystalline HfO₂ with an oxide layer of 50% Be and 50% Ce", "family": "dipole layers between amorphous silica and largely crystalline hafnia", "design": {"dopant": "Be", "codopant": "Ce", "share": 50}, "added_cations_1e14_per_cm2": {"Be": 3.63, "Ce": 3.63}, "method": "Learned potentials made this structure. NEP89 quenched the two films, and PET-MAD relaxed them, and then, with every mass set to 25 u, melted the middle of the stack at 5000 K, held it at 3200 K for 4.5 ps, cooled it to 1400 K in 9 ps and then to 100 K, and relaxed it. r²SCAN at 500 eV (PAW, Γ point, dipole correction) then relaxed it for up to 12 steps, towards 0.12 eV/Å. Atoms tagged 0 stayed where the potentials put them, and those tagged 2 moved as one body. The undoped stacks' and crystalline oxides' values were calculated beforehand in the DFT code, with the same PAW files. A threshold shift is the vacuum step of a blank, which is the same stack with a layer of HfO₂, less this stack's.", "check_against_measurements": "This method missed its check: for six elements, differences between mean shifts were 0.32 V off, where 0.25 was allowed and predicting no change gives 0.44. That supports a large change's direction, and not its size. The other quantities are unchecked. No measured shift was compared for Be. No measured shift was compared for Ce.", "limits": "There is no silicon channel, gate metal or fixed charge, and the layer was put at the interface by hand. The potentials have no explicit long-range electrostatics. PET-MAD's energies favour large dipoles more than r²SCAN's do, so it probably exaggerates differences between layers. The slab's free faces can set its gap. The melt's height is fixed by an assumed volume for each oxide, which the added thickness mostly repeats.", "note": "This is one small glass. Its step scatters from glass to glass by 0.6 to 1.2 V, depending on the layer, so only the mean of many is a prediction. A state's shares are as the DFT code divides it among the atoms, and another division would give other shares.", "zero_of_the_shifts": "The blank only adds HfO₂ to HfO₂, which should shift nothing, yet its vacuum step lies 0.26 ± 0.05 V from that of the stack with no layer, for an unknown cause. So the zero of these shifts is unsure by about that much, and those from the blank were mostly more negative than the measured ones.", "threshold_shift_of_all_cells_V": {"mean": -0.338, "standard_error": 0.061, "cells": 125, "mean_from_the_stack_with_no_layer": -0.088}, "r2SCAN": {"vacuum_step_hafnia_less_silica_eV": -0.161, "slab_gap_eV": 1.226, "highest_filled_state_shares": {"O": 0.95, "Si": 0.0, "Hf": 0.04, "Ce": 0.01, "Be": 0.0}, "lowest_empty_state_shares": {"O": 0.03, "Si": 0.0, "Hf": 0.0, "Ce": 0.97, "Be": 0.0}, "threshold_shift_V": -0.607, "largest_force_left_eV_per_angstrom": 0.06, "dopants": {"Be": {"effective_coordination_number": 3.65, "oxygen_bond_angstrom": 1.628, "share_of_its_oxygens_on_Si": 0.42, "share_of_its_oxygens_on_Hf": 0.58}, "Ce": {"effective_coordination_number": 4.69, "oxygen_bond_angstrom": 2.237, "share_of_its_oxygens_on_Si": 0.65, "share_of_its_oxygens_on_Hf": 0.35}}, "Si_O_Si_bridges": 38, "oxygens_on_one_Si": 18, "O_O_bonds": 0}, "structure_from_the_learned_potentials": {"cell_angstrom": [10.5, 10.5, 29.0], "elements": "O Si Si O O Si Si O O Si O O O O O O Si Si O O O O O Si O O O O O Si O O Si Si Si O O O O O Si O Si O O Si O Si O O O O O O Si Si Si O Si O Si O O O O O Si Si Si O O O O O Hf O O O O O Hf O Hf O Hf O O O O Hf O O O O O Hf O Hf Hf O Hf O O Hf Hf O O O O Hf O O Hf O O Hf Hf O Hf Hf O Hf Hf O O O Hf O O O O Hf O Hf O O Hf Hf O O O O O O Ce Ce O O O O O Be Be Ce O Ce O Be O O Be O O O", "tags": "10001001011011011111001100001111101001110010110010011001110010110010011122221221212122121122222112222121121211221221121211111121211221122211111111111111111111111111", "positions_angstrom": [[1.642, 4.822, 10.4], [0.858, 0.258, 6.84], [0.683, 7.931, 6.492], [0.767, 7.976, 8.123], [7.668, 1.616, 14.318], [5.648, 7.048, 6.747], [1.409, 3.101, 6.905], [5.364, 10.39, 13.862], [6.904, 7.275, 5.695], [3.485, 1.456, 12.145], [0.28, 9.351, 12.832], [8.52, 2.298, 8.368], [4.55, 0.595, 11.221], [6.17, 9.684, 9.697], [2.857, 6.079, 8.212], [2.434, 0.481, 12.871], [2.684, 7.878, 11.391], [5.806, 0.684, 10.237], [1.087, 7.1, 11.652], [2.185, 8.913, 10.237], [10.346, 3.455, 6.647], [1.143, 9.414, 5.958], [1.642, 9.727, 15.05], [10.305, 8.334, 11.69], [4.306, 6.373, 6.091], [8.108, 4.556, 7.146], [7.948, 8.412, 7.779], [8.141, 2.042, 5.895], [0.177, 1.335, 13.92], [7.124, 2.393, 9.302], [10.453, 4.595, 12.677], [3.574, 6.745, 10.618], [6.909, 5.658, 13.788], [8.178, 8.204, 6.159], [7.721, 0.51, 15.537], [1.36, 10.481, 8.363], [1.685, 6.778, 5.964], [2.475, 2.202, 11.015], [9.045, 7.409, 11.817], [3.298, 8.291, 12.766], [8.206, 0.493, 6.448], [6.148, 6.028, 7.895], [1.183, 5.343, 12.071], [6.993, 0.261, 7.543], [4.602, 4.43, 15.938], [1.104, 0.035, 13.693], [1.627, 2.932, 8.492], [8.802, 3.104, 6.971], [10.177, 9.127, 10.257], [5.395, 8.51, 7.476], [6.852, 3.969, 9.397], [7.236, 1.459, 10.661], [6.511, 7.804, 11.617], [9.749, 0.4, 6.962], [2.838, 5.842, 6.618], [2.374, 3.276, 9.882], [7.644, 6.717, 11.249], [7.405, 5.443, 12.228], [6.639, 9.308, 8.212], [1.596, 1.596, 6.272], [2.417, 2.584, 16.22], [2.412, 4.269, 6.332], [7.211, 4.239, 14.502], [5.608, 1.753, 8.993], [9.667, 7.594, 5.969], [8.064, 9.692, 5.454], [3.11, 5.567, 9.691], [0.899, 9.18, 9.214], [7.376, 5.182, 8.464], [7.968, 6.186, 9.677], [2.594, 5.282, 12.762], [3.776, 4.094, 9.62], [4.534, 6.469, 21.735], [4.204, 8.218, 23.546], [3.055, 9.969, 23.12], [7.012, 4.719, 23.5], [8.305, 4.683, 19.788], [9.457, 8.222, 23.543], [7.055, 9.972, 21.54], [8.567, 6.724, 18.322], [0.391, 1.219, 22.014], [3.107, 4.716, 19.638], [5.648, 4.718, 22.022], [6.313, 8.205, 19.991], [3.058, 2.968, 23.118], [1.76, 4.724, 23.496], [7.573, 7.008, 14.416], [7.061, 6.463, 21.538], [7.692, 9.436, 15.154], [7.034, 10.056, 19.451], [4.531, 2.969, 21.727], [4.53, 9.971, 21.736], [9.782, 6.472, 21.73], [1.759, 1.219, 23.486], [9.456, 4.724, 23.546], [2.066, 9.98, 19.353], [0.698, 9.87, 17.77], [8.311, 6.469, 23.123], [5.646, 1.221, 22.025], [9.454, 1.215, 23.542], [8.309, 2.97, 23.128], [5.432, 2.927, 18.029], [1.806, 2.973, 21.534], [1.829, 3.002, 19.402], [4.454, 4.733, 18.062], [7.061, 2.969, 21.542], [0.677, 1.087, 19.869], [9.782, 2.973, 21.738], [3.13, 1.273, 19.227], [9.88, 1.077, 18.108], [9.775, 9.969, 21.725], [7.015, 8.218, 23.492], [9.586, 4.761, 18.182], [1.806, 9.966, 21.533], [1.81, 6.468, 21.534], [7.122, 3.032, 19.267], [6.997, 6.353, 19.457], [4.2, 1.223, 23.546], [4.273, 8.095, 17.548], [3.058, 6.468, 23.121], [3.15, 6.321, 17.567], [4.682, 1.007, 17.8], [1.947, 6.415, 19.316], [8.667, 9.602, 18.413], [0.584, 4.819, 19.854], [1.867, 3.58, 15.081], [0.396, 4.723, 22.019], [3.17, 8.204, 19.328], [1.762, 8.221, 23.49], [3.838, 1.773, 16.007], [0.604, 8.175, 19.802], [8.309, 9.968, 23.122], [7.012, 1.223, 23.501], [9.944, 8.152, 17.962], [8.325, 1.367, 19.363], [4.202, 4.715, 23.541], [0.395, 8.222, 22.015], [5.644, 8.22, 22.022], [10.002, 4.936, 15.923], [5.827, 1.17, 19.807], [5.77, 4.719, 19.822], [0.127, 2.979, 18.244], [5.598, 9.674, 18.031], [9.071, 0.969, 16.317], [9.895, 3.257, 14.642], [5.59, 8.54, 13.59], [1.545, 6.925, 15.118], [8.115, 3.53, 17.588], [1.346, 1.419, 16.582], [5.64, 6.527, 17.92], [9.703, 7.748, 15.998], [2.34, 8.286, 15.055], [0.235, 6.466, 15.947], [3.304, 5.614, 14.815], [2.712, 3.451, 17.588], [5.717, 2.551, 14.751], [0.578, 6.391, 17.736], [8.403, 8.043, 15.203], [3.131, 9.97, 17.405], [3.862, 8.03, 15.534], [1.768, 10.394, 16.548], [5.317, 6.114, 13.805], [4.284, 2.493, 13.063], [6.374, 1.008, 16.373]]}, "structure_after_r2SCAN": {"cell_angstrom": [10.5, 10.5, 29.0], "elements": "O Si Si O O Si Si O O Si O O O O O O Si Si O O O O O Si O O O O O Si O O Si Si Si O O O O O Si O Si O O Si O Si O O O O O O Si Si Si O Si O Si O O O O O Si Si Si O O O O O Hf O O O O O Hf O Hf O Hf O O O O Hf O O O O O Hf O Hf Hf O Hf O O Hf Hf O O O O Hf O O Hf O O Hf Hf O Hf Hf O Hf Hf O O O Hf O O O O Hf O Hf O O Hf Hf O O O O O O Ce Ce O O O O O Be Be Ce O Ce O Be O O Be O O O", "tags": "10001001011011011111001100001111101001110010110010011001110010110010011122221221212122121122222112222121121211221221121211111121211221122211111111111111111111111111", "positions_angstrom": [[1.59, 4.798, 10.258], [0.858, 0.258, 6.84], [0.683, 7.931, 6.492], [0.767, 7.976, 8.123], [7.875, 1.315, 13.999], [5.648, 7.048, 6.747], [1.409, 3.101, 6.905], [5.543, 10.186, 13.471], [6.904, 7.275, 5.695], [3.447, 1.379, 12.012], [0.285, 9.206, 12.691], [8.52, 2.298, 8.368], [4.463, 0.573, 11.017], [6.217, 9.682, 9.704], [2.857, 6.079, 8.212], [2.481, 0.299, 12.686], [2.595, 7.782, 11.371], [5.81, 0.686, 10.186], [1.031, 6.975, 11.529], [2.144, 8.89, 10.27], [10.346, 3.455, 6.647], [1.143, 9.414, 5.958], [1.789, 9.387, 14.743], [10.262, 8.22, 11.575], [4.306, 6.373, 6.091], [8.108, 4.556, 7.146], [7.948, 8.412, 7.779], [8.141, 2.042, 5.895], [0.263, 1.129, 13.732], [7.134, 2.404, 9.302], [10.408, 4.436, 12.495], [3.564, 6.742, 10.585], [6.935, 5.317, 13.52], [8.178, 8.204, 6.159], [7.89, 0.126, 15.137], [1.36, 10.481, 8.363], [1.685, 6.778, 5.964], [2.395, 2.184, 10.982], [9.006, 7.318, 11.782], [3.153, 8.088, 12.803], [8.206, 0.493, 6.448], [6.148, 6.028, 7.895], [1.139, 5.212, 11.941], [6.993, 0.261, 7.543], [4.816, 3.963, 15.585], [1.177, -0.176, 13.53], [1.627, 2.932, 8.492], [8.802, 3.104, 6.971], [10.117, 9.061, 10.178], [5.395, 8.51, 7.476], [6.852, 3.969, 9.397], [7.206, 1.479, 10.67], [6.474, 7.578, 11.42], [9.749, 0.4, 6.962], [2.838, 5.842, 6.618], [2.369, 3.272, 9.863], [7.681, 6.577, 11.122], [7.486, 5.219, 11.971], [6.639, 9.308, 8.212], [1.596, 1.596, 6.272], [2.558, 2.142, 15.853], [2.412, 4.269, 6.332], [7.381, 3.892, 14.156], [5.646, 1.754, 8.934], [9.667, 7.594, 5.969], [8.064, 9.692, 5.454], [3.107, 5.541, 9.678], [0.899, 9.18, 9.214], [7.376, 5.182, 8.464], [8.102, 6.158, 9.563], [2.593, 5.072, 12.506], [3.783, 4.075, 9.631], [4.686, 5.973, 21.29], [4.356, 7.723, 23.101], [3.208, 9.473, 22.676], [7.165, 4.223, 23.055], [8.459, 4.178, 19.312], [9.61, 7.726, 23.099], [7.208, 9.477, 21.096], [8.75, 6.268, 17.939], [0.544, 0.724, 21.569], [3.267, 4.251, 19.256], [5.801, 4.223, 21.577], [6.441, 7.718, 19.54], [3.211, 2.473, 22.673], [1.913, 4.229, 23.052], [7.549, 6.65, 14.218], [7.214, 5.967, 21.094], [7.832, 9.075, 14.674], [7.197, 9.561, 19.015], [4.684, 2.473, 21.282], [4.682, 9.476, 21.291], [9.935, 5.977, 21.286], [1.912, 0.724, 23.042], [9.609, 4.229, 23.102], [2.227, 9.5, 18.962], [0.871, 9.394, 17.377], [8.464, 5.974, 22.679], [5.799, 0.726, 21.58], [9.607, 0.719, 23.097], [8.462, 2.474, 22.684], [5.608, 2.449, 17.573], [1.958, 2.477, 21.089], [1.983, 2.527, 18.981], [4.626, 4.253, 17.693], [7.214, 2.474, 21.097], [0.833, 0.604, 19.437], [9.934, 2.478, 21.293], [3.292, 0.809, 18.852], [10.065, 0.611, 17.701], [9.928, 9.474, 21.28], [7.168, 7.723, 23.047], [9.76, 4.32, 17.749], [1.958, 9.471, 21.088], [1.963, 5.973, 21.089], [7.304, 2.546, 18.79], [7.155, 5.879, 19.02], [4.353, 0.728, 23.101], [4.432, 7.62, 17.174], [3.211, 5.972, 22.677], [3.317, 5.825, 17.133], [4.833, 0.517, 17.434], [2.104, 5.933, 18.898], [8.84, 9.128, 18.017], [0.734, 4.359, 19.407], [2.046, 3.189, 14.757], [0.549, 4.228, 21.574], [3.32, 7.709, 18.924], [1.915, 7.726, 23.046], [3.971, 1.307, 15.641], [0.761, 7.693, 19.383], [8.462, 9.473, 22.678], [7.165, 0.728, 23.056], [10.116, 7.699, 17.562], [8.476, 0.896, 18.909], [4.355, 4.219, 23.096], [0.548, 7.727, 21.571], [5.797, 7.725, 21.577], [10.126, 4.604, 15.532], [5.983, 0.675, 19.345], [5.943, 4.226, 19.384], [0.275, 2.528, 17.83], [5.78, 9.184, 17.574], [9.253, 0.468, 15.923], [9.696, 2.947, 14.326], [5.703, 8.286, 13.442], [1.678, 6.59, 14.688], [8.312, 3.055, 17.068], [1.528, 0.969, 16.291], [5.801, 6.044, 17.499], [9.824, 7.362, 15.584], [2.56, 7.958, 14.411], [0.384, 6.116, 15.518], [3.373, 5.176, 14.571], [2.894, 3.006, 17.211], [5.814, 2.194, 14.516], [0.756, 5.957, 17.296], [8.513, 7.67, 14.837], [3.304, 9.507, 17.054], [4.048, 7.644, 15.179], [1.948, 9.94, 16.224], [5.344, 5.669, 13.5], [4.298, 2.375, 12.921], [6.556, 0.561, 16.003]]}, "run_times": ["melt and quench of 2 cells with the learned potential PET-MAD, 64 runs (164 atoms): 2,115 to 5,025 s each on 4 vCPUs (AMD EPYC, Intel Xeon).", "r²SCAN relaxation, 128 runs (164 atoms): 393 to 2,494 s each on 16 vCPUs (AMD EPYC, Intel Xeon).", "HSE06 single point, 4 runs (164 atoms): 397 to 763 s each on 16 vCPUs (AMD EPYC)."]}